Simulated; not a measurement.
{"film": "amorphous InGaZnO₄ of low density (5.24 g/cm³)", "defect": "two H in an oxygen vacancy", "method": "Plane-wave PAW DFT in VASP 6.6.1, with the potentials In_d, Ga_d_GW, Zn, O and H, at 450 eV, in a periodic amorphous cell of about 72 metal atoms, made self-consistent at the one k-point (¼, ¼, ¼). Each run begins with a rough one in PBEsol, which in a charged cell gives a BRMIX warning, as it starts from neutral atoms. Every run is a single point at a structure that r²SCAN relaxed in our DFT code, in a cell that a learned potential had quenched. A defect's structure is a minimum from a search about one site. It needn't be the lowest there, nor its charge the stable one. The cell has one defect for about 100 O, and a uniform background cancels any charge. Its O are matched to the perfect film's by the least movement, which also names any vacant site, and a distance from the defect is from the nearest of that site and its H. r²SCAN and LAK are meta-GGAs, and HSE06 is a screened hybrid. A shift is a core electron's binding energy, as XPS sees it, less its element's mean in the perfect cell. An initial-state shift has no hole, and is that of the depth of r²SCAN's 1s level, for the metals too. A shift with the hole comes from the cost in total energy of taking an electron from one atom's O 1s, In 3d, Ga 2p or Zn 2p shell and out of the cell, while the valence electrons relax, without spin, and the atoms and the other core electrons are held. That cost less the 1s level's depth is set against its mean over eight O, or two atoms of that metal, drawn at random from the perfect cell, and the difference is added to the initial-state shift. A defect's cell is aligned with the perfect one on the levels of the half of the atoms that lie furthest from the defect. The atoms described are any hydroxyl's O, the nearest metal to any H on metal and, where electrons are trapped, the nearby metal or pair of metals whose spheres gain most s electrons in r²SCAN. Beside an H, those must also match the metals that hold the electrons in our DFT code. If that leaves no O or no metal, the most changed one is added, which is that within 4 Å whose 1s level the defect moves most, up or down. In, Ga and Zn count as bonded to O within 2.65, 2.35 and 2.5 Å, and to H within 2.45, 2.2 and 2.25, and H to O within 1.3. Sites with no such form, which can be most of them, give no value. Two sites that lead to one form count once, and a quantity is over those that have it in all its methods.", "film's_making": "The film is modelled by 8 cubic, periodic and stoichiometric cells of 168 atoms, with no surface and no hydrogen of their own. A learned potential cooled each from a melt, at 10 K/ps from 1,900 to 700 K, in a swollen box that it then released, which left it less dense, with wider voids. r²SCAN relaxed the cells to zero pressure, though a cube keeps a shear stress of about 1 GPa, and aged them: it put a vacancy (neutral, and +2) or a proton at each O, or a hydride beside each metal atom, relaxed, undid that and relaxed again, and kept any form that was over 0.04 eV lower with no O–O or metal–metal bond. A wider search can still find lower ones. A sputtered or ALD film isn't made so, and its structure may differ.", "known_errors": "An initial-state shift can have the wrong sign beside a defect: in our first 450 or so defects, r²SCAN's hole added 0.4 to 1.0 eV at a hydroxyl, and took 0.3 to 1.0 eV from a metal with trapped electrons, 0.2 ± 0.1 from a hydride's metal and 0.1 ± 0.2 from an O beside a vacancy. Beside a charged defect that was alone, with no free carriers, the shifts would be roughly 0.2 eV higher for each positive charge and lower for each negative one, which can be 100% of them, and that isn't added. The few drawn atoms leave the zero of the shifts with a hole unsure by about 0.04 eV, or 8% of a shift of 0.5 eV. In five defects' cells, a cutoff of 600 eV or four k-points moved r²SCAN's shifts by at most 0.01 eV, or 2% of their mean size. Between gases, such shifts were within about 5% of those of PySCF with all electrons, though each metal had only two or three gases. No larger cell was tried, and no second code has repeated a film.", "lab_check": "Against hydroxyls' measured O 1s shifts in eight crystalline hydroxides and oxyhydroxides, r²SCAN's were 14% (0.16 eV) off on average, mostly too small, which passes our bar of 25%. LAK's and HSE06's were 12% off. In amorphous InGaZnO₄, ZnGa₂O₄ and ZnAl₂O₄, seven separations of O 1s from a metal's line, less the same in that metal's own oxide, were 92% (0.23 eV) off in r²SCAN, which misses that bar, though the sources themselves scatter by 0.1 to 0.3 eV. The shifts of metal–metal bonds in GaSe and InSe had the right sign and were 33% too small, but are too few for a test. No shift at a vacancy or a hydride was checked.", "summary_of": "XPS shifts", "density_g/cm³": 5.24, "cells": 8, "the Ga 2p shift of the nearest metal to an H on metal at charge +2, with the hole, in eV": {"values": 6, "how_many_of_those_are_of_a_form_that": {"leaves a lasting rearrangement of the film": 1}, "mean": {"r²SCAN": 0.32, "LAK": 0.33, "HSE06": 0.33}, "standard_deviation": {"r²SCAN": 0.11, "LAK": 0.13, "HSE06": 0.11}, "least": {"r²SCAN": 0.14, "LAK": 0.15, "HSE06": 0.16}, "most": {"r²SCAN": 0.44, "LAK": 0.48, "HSE06": 0.46}}, "the Ga 2p shift of the nearest metal to an H on metal at charge 0, with the hole, in eV": {"values": 9, "how_many_of_those_are_of_a_form_that": {"leaves a lasting rearrangement of the film": 3}, "mean": {"r²SCAN": 0.14, "LAK": 0.16, "HSE06": 0.14}, "standard_deviation": {"r²SCAN": 0.15, "LAK": 0.16, "HSE06": 0.16}, "least": {"r²SCAN": -0.09, "LAK": -0.08, "HSE06": -0.1}, "most": {"r²SCAN": 0.28, "LAK": 0.35, "HSE06": 0.28}}, "the O 1s shift of a hydroxyl's O at charge +2, with the hole, in eV": {"values": 8, "how_many_of_those_are_of_a_form_that": {"leaves a lasting rearrangement of the film": 1}, "mean": {"r²SCAN": 1.53, "LAK": 1.67, "HSE06": 1.56}, "standard_deviation": {"r²SCAN": 0.52, "LAK": 0.52, "HSE06": 0.53}, "least": {"r²SCAN": 0.87, "LAK": 1.01, "HSE06": 0.86}, "most": {"r²SCAN": 2.33, "LAK": 2.45, "HSE06": 2.37}}, "the O 1s shift of the most changed O within 4 Å at charge 0, with the hole, in eV": {"values": 9, "how_many_of_those_are_of_a_form_that": {"leaves a lasting rearrangement of the film": 4}, "mean": {"r²SCAN": 0.1, "LAK": 0.1, "HSE06": 0.11}, "standard_deviation": {"r²SCAN": 0.5, "LAK": 0.51, "HSE06": 0.52}, "least": {"r²SCAN": -0.9, "LAK": -0.9, "HSE06": -0.93}, "most": {"r²SCAN": 0.82, "LAK": 0.85, "HSE06": 0.85}}, "the Zn 2p shift of the nearest metal to an H on metal at charge 0, with the hole, in eV": {"values": 6, "how_many_of_those_are_of_a_form_that": {"leaves a lasting rearrangement of the film": 4}, "mean": {"r²SCAN": 0.05, "LAK": 0.03, "HSE06": 0.01}, "standard_deviation": {"r²SCAN": 0.33, "LAK": 0.33, "HSE06": 0.35}, "least": {"r²SCAN": -0.29, "LAK": -0.27, "HSE06": -0.38}, "most": {"r²SCAN": 0.67, "LAK": 0.63, "HSE06": 0.65}}, "the change from the perfect film in the mean initial-state shift of the O other than a hydroxyl's within 4 Å of the defect at charge +2, in eV": {"values": 8, "how_many_of_those_are_of_a_form_that": {"leaves a lasting rearrangement of the film": 1}, "mean": {"r²SCAN": 0.17}, "standard_deviation": {"r²SCAN": 0.1}, "least": {"r²SCAN": 0.05}, "most": {"r²SCAN": 0.35}}, "the change from the perfect film in the mean initial-state shift of the O within 4 Å of the defect at charge 0, in eV": {"values": 9, "how_many_of_those_are_of_a_form_that": {"leaves a lasting rearrangement of the film": 4}, "mean": {"r²SCAN": 0.03}, "standard_deviation": {"r²SCAN": 0.1}, "least": {"r²SCAN": -0.2}, "most": {"r²SCAN": 0.17}}, "the change from the perfect film in the number of the cell's O other than a hydroxyl's with an initial-state shift of over +0.8 eV at charge +2": {"values": 8, "how_many_of_those_are_of_a_form_that": {"leaves a lasting rearrangement of the film": 1}, "mean": {"r²SCAN": 1.5}, "standard_deviation": {"r²SCAN": 1.6}, "least": {"r²SCAN": 0.0}, "most": {"r²SCAN": 5.0}}, "the change from the perfect film in the number of the cell's O with an initial-state shift of over +0.8 eV at charge 0": {"values": 9, "how_many_of_those_are_of_a_form_that": {"leaves a lasting rearrangement of the film": 4}, "mean": {"r²SCAN": -0.11}, "standard_deviation": {"r²SCAN": 1.69}, "least": {"r²SCAN": -4.0}, "most": {"r²SCAN": 2.0}}}